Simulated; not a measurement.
{"formula": "La4Zr3O12", "space_group": "P1", "property": "point defect", "of": {"defect": "Nb on Zr's site", "site": ["Zr", "1a", 0.7177, 0.4068, 0.8758]}, "method": {"name": "HSE06 supercell at one k-point, with the atoms held where r²SCAN left them after a search in PBEsol, and corrected for its size, with a higher spin's energy counted from its closed shell's by a second code", "program": "VASP 6.6.1, with our DFT code for the band gap and the permittivities, our DFT code for the energy of a higher spin against its closed shell, and pydefect 0.10.1 for the correction", "known_error": "Twenty donors' levels were 0.13 eV from measured ones on average, but the eight deeper than 0.1 eV were 0.3 off and the worst 1.2. None of those checks against measurement had a state whose energy was counted from its closed shell's by a second code, as one is here."}, "notes": ["VASP then ran HSE06 on five of the defect's structures and on the perfect cell, with the atoms held. Those are the states that were stable in r²SCAN or might become so, with any other spin that lay lowest in PBEsol but that neither of the two could hold, and the hybrid hasn't tested any other charge. The valence-band top is the perfect cell's highest level, moved by r²SCAN's step from its k-point to the true top, and the gap of 5.5 eV is HSE06's by our DFT code.", "Where Nb has a partly filled d or f shell, its levels are less sure, since its structures and spins come from semilocal functionals, and a hybrid too can misplace such a shell. Much of the conduction-band bottom lies on La, whose 4f levels r²SCAN misplaces, so the defect's levels are less sure than usual.", "The remaining notes are on the crystal's structure and ground state.", "The gap in r²SCAN is typically 20 to 30% too narrow, by our tests."], "caution": "Some of these results are doubtful; see the notes after them.", "values": {"host_band_gap_eV": 5.47, "stable_charges": [1, 0, -1, -2, -3], "transition_levels": [{"charges": "+1/0", "above_valence_band_eV": 3.9, "below_conduction_band_eV": 1.58}, {"charges": "0/-1", "above_valence_band_eV": 4.59, "below_conduction_band_eV": 0.88}, {"charges": "-1/-2", "above_valence_band_eV": 4.91, "below_conduction_band_eV": 0.57}, {"charges": "-2/-3", "above_valence_band_eV": 4.97, "below_conduction_band_eV": 0.5}]}, "structure": {"cell": {"a": 6.622, "b": 6.635, "c": 6.638, "alpha": 98.03, "beta": 98.81, "gamma": 100.44}, "sites": [["La", "1a", 0, 0, 0], ["La", "1a", 0.0981, 0.2662, 0.5671], ["La", "1a", 0.4024, 0.788, 0.7201], ["La", "1a", 0.5629, 0.0938, 0.2636], ["Zr", "1a", 0.3245, 0.5352, 0.1561], ["Zr", "1a", 0.7177, 0.4068, 0.8758], ["Zr", "1a", 0.8445, 0.7008, 0.4631], ["O", "1a", 0.023, 0.3791, 0.9584], ["O", "1a", 0.1016, 0.9446, 0.6737], ["O", "1a", 0.1052, 0.5824, 0.4159], ["O", "1a", 0.275, 0.2513, 0.2676], ["O", "1a", 0.2855, 0.81, 0.0546], ["O", "1a", 0.3974, 0.4544, 0.8392], ["O", "1a", 0.5244, 0.7588, 0.4076], ["O", "1a", 0.6384, 0.0971, 0.9184], ["O", "1a", 0.663, 0.4872, 0.1846], ["O", "1a", 0.7522, 0.3183, 0.5696], ["O", "1a", 0.7701, 0.6994, 0.7692], ["O", "1a", 0.8801, 0.9529, 0.3097]], "relaxed_in": "r²SCAN", "starting_structure": "a guess, made by putting other elements into another crystal's structure, and relaxing or resizing it with learned potentials"}, "ground_state": {"method": "r²SCAN", "program": "our DFT code", "energy_above_hull_meV_per_atom": 65, "magnetic_order": "none"}, "notes_on_the_results": {"notes": ["Charges from +1 to −3 were calculated, in a supercell of 57 atoms whose images lie 9.5 Å apart. There, at one mean-value k-point, away from Γ, VASP relaxed 23 defect structures with PBEsol, and then, with r²SCAN, the best at each charge that the defect held. A relaxation stops, often at its first step in the second functional, once it is predicted to gain under 4 meV more in the first or 8 meV in the second, and that gain is counted. One that runs out of steps may have up to 50 meV left. The size correction (after Kumagai and Oba) uses a static permittivity of 22 to 30 by axis. Of three sites it is on the one that is lowest at a charge of +1, by 0.14 and 0.33 eV in PBEsol. Its other charges were started only there, and on another site its levels may differ.", "As the Fermi level rises through the gap, the defect's charge goes from +1 to 0, then −1, then −2, then −3. (+1/0) lies 3.90 eV above the valence-band top and 1.58 eV below the conduction-band bottom. (0/−1) lies 4.59 eV above the valence-band top and 0.88 eV below the conduction-band bottom. (−1/−2) lies 4.91 eV above the valence-band top and 0.57 eV below the conduction-band bottom. (−2/−3) lies 4.97 eV above the valence-band top and 0.50 eV below the conduction-band bottom.", "At a charge of +1, it has 6 O at 1.94 to 2.14 Å, where Zr had 6 O at 2.06 to 2.18 Å. At a charge of 0, with one unpaired electron and 91% of the atoms' spin on one Nb, it has 6 O at 2.05 to 2.16 Å, where Zr had 6 O at 2.06 to 2.18 Å. At a charge of −1, with two unpaired electrons and 89% of the atoms' spin on one Nb, it has 6 O at 2.11 to 2.27 Å, where Zr had 6 O at 2.06 to 2.18 Å. At a charge of −2, with one unpaired electron and 83% of the atoms' spin on one Nb, it has 6 O at 2.12 to 2.42 Å, where Zr had 6 O at 2.06 to 2.18 Å, and lies 0.3 Å off the site. At a charge of −3, with two unpaired electrons and 69% of the atoms' spin on one Nb, it has 6 O at 2.09 to 2.23 Å, where Zr had 6 O at 2.06 to 2.18 Å.", "Where a closed shell's last filled and first empty orbitals lay close in energy and were at least partly localised, our DFT code relaxed it in r²SCAN both without spin and as a triplet. For the charge of −3, where they lay 0.42 eV apart, the triplet was then relaxed in VASP too, and there it lies 0.09 eV lower than the closed shell, and so takes its place. So the spin at −3 is unsure in r²SCAN. The same test on that triplet gave a quintet, which lies 0.06 eV higher than the triplet. So the spin at −3 is unsure in r²SCAN. Our DFT code then ran HSE06 on both spins, each held at its own structure in r²SCAN. The higher spin's energy is VASP's for the closed shell plus our DFT code's difference, and its atoms' spins are our DFT code's, by Hirshfeld's partition. In HSE06 the triplet at −3 is 0.16 eV lower than the closed shell, and takes its place. In HSE06 the quintet at −3 is 0.05 eV lower than the closed shell. No state with opposed spins and no net moment was sought.", "Each charge's spin was chosen at a k-point that splits degenerate levels, and in PBEsol unless another came close there or a triplet was run as above, so a higher one may be the true one. Only the nearest neighbours are listed, so longer bonds may be left out.", "In r²SCAN another spin lay about as low at a charge of −1 and −2. The hybrid may not have been run with that spin, so such a charge may be more stable than it seems here.", "The charge −2 is stable by only 0.03 eV, which is within this method's error, so it may not be stable at all. In the study in r²SCAN, the last electron at a charge of −2 and −3 is bound hardly more deeply, if at all, than one that traps itself in the perfect crystal, which gains 0.66 eV with its self-interaction avoided. So it may belong or pass to the host, and those charges may not be stable. HSE06 often makes so wide a gap too narrow, by a few tenths of an eV or, in the widest, by over 2 eV, so levels may lie further from one edge or both than is given, and one just inside the true gap may be missed.", "The remaining notes are on the crystal's structure and ground state.", "Another structure of this formula, one built by analogy with a form of Y₄Zr₃O₁₂, in space group P-1, lies 24 meV per atom below the crystal."]}, "run_times": {"this_property": ["Our DFT code, r²SCAN single point (19 atoms, 36 k-points): 22 s on 4 vCPUs (AMD EPYC).", "Our DFT code, HSE06 single point with band energies (19 atoms, 3×3×3 k-mesh, bands at 6 k-points): 2.9 min on 16 vCPUs (AMD EPYC).", "Our DFT code, r²SCAN single point with band energies (19 atoms, 75 k-points, bands at 4 k-points): 12 s on 16 vCPUs (AMD EPYC).", "Our DFT code, r²SCAN DFPT Γ-point phonons, permittivity and Born charges with their ground state (19 atoms, 36 k-points, further k-points of its own for the field's response): 81 s on 16 vCPUs (AMD EPYC).", "pydefect, finite-size charge corrections, 35 runs: 2 to 4 s each on 4 vCPUs, summing to 94 s.", "Our DFT code, r²SCAN relaxation of a supercell's atoms, to compare its spins, 4 runs (57 atoms, 1 k-point): from 3.4 min (3 steps) to 13 min (spin-polarised, 7 steps) on 4 vCPUs, summing to 30 min.", "Our DFT code, HSE06 single point of a supercell, to compare its spins, 3 runs (57 atoms, 1 k-point): from 4.5 min to 11 min (spin-polarised) on 4 vCPUs (Intel Xeon), summing to 24 min.", "Its runs, timed or not, include those on the perfect crystal, and the semilocal search for the defect's structures."]}}